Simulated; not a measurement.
{"formula": "TiRuIr2", "space_group": "P4/mmm", "property": "orbital make-up of the electronic states", "method": {"name": "r²SCAN, with Löwdin's projections of the states", "program": "our DFT code", "known_error": "In our tests on 61 crystals, our DFT code and VASP agreed within 0.05 eV on a centre and 1 point on a share nine times in ten, but another choice of orbitals often changes a share by 10 to 60% of itself, and typically moves a centre by 0.1 eV, or by 0.3 for an early metal's d and 0.7 for a metal's p."}, "notes": ["Our DFT code projects the states on free atoms' orbitals, made orthogonal by Löwdin's method, and our own script averages over energy, so counts and shares are approximate.", "A shell's centre is the mean energy of the middle 80% of its filled states, over all its element's atoms, and its marks are the means around their 10% and 90% points. Its count includes its share of the bonds, so a formally empty shell has one too.", "Energies are from the Fermi level, and states are counted down to −12 eV, or −17 for Ti 3d. A shell may have gaps between its marks, so its centre is a mean and needn't be a level. Weight in a distant band can pull a mark far out, and the centre too.", "Densities of states are of both spins, and are converged to about 5%, except beside narrow peaks and in dips. Those at the Fermi level are averaged over about 0.1 eV, so beside a steep edge they take in its tail.", "The rest of the states lies in shells that aren't named, such as most elements' outer s, or in no orbital, as between the atoms. Most metals' empty p shells aren't projected on, so their neighbours' counts and shares take in part of that weight.", "These states are calculated without spin–orbit coupling, which would split Ir 5d."], "values": {"filled_shells": {"Ti 3d": {"electrons_per_atom": 2.8, "centre_eV": -2.42, "lower_mark_eV": -5.4, "upper_mark_eV": -0.4}, "Ru 4d": {"electrons_per_atom": 7.3, "centre_eV": -2.66, "lower_mark_eV": -5.4, "upper_mark_eV": -0.5}, "Ir 5d": {"electrons_per_atom": 7.9, "centre_eV": -3.3, "lower_mark_eV": -5.5, "upper_mark_eV": -0.8}}, "states_at_the_fermi_level_per_eV_per_atom": 1.01, "mean_states_per_eV_per_atom_in_ranges_from_the_fermi_level": {"−1.5 to 0 eV": 1.16, "−0.3 to 0 eV": 1.07, "0 to 0.3 eV": 0.87, "0 to 1.5 eV": 0.52}, "shares_at_the_fermi_level_percent": {"Ir 5d": 37, "Ru 4d": 29, "Ti 3d": 19, "the rest": 15}, "states_at_the_fermi_level_per_eV_per_atom_of_its_element": {"Ti 3d": 0.76, "Ru 4d": 1.18, "Ir 5d": 0.74}}, "structure": {"cell": {"a": 3.849, "c": 3.831}, "sites": [["Ti", "1a", 0, 0, 0], ["Ru", "1c", 0.5, 0.5, 0], ["Ir", "2e", 0, 0.5, 0.5]], "relaxed_in": "r²SCAN", "starting_structure": "a calculated one from the Alexandria database"}, "ground_state": {"method": "r²SCAN", "program": "our DFT code", "energy_above_hull_meV_per_atom": 53, "magnetic_order": "none"}, "notes_on_the_results": {"notes": ["Within 1.5 eV of the Fermi level the density of states, per eV and atom and averaged over about 0.1 eV, is highest (1.40) at −0.80 eV. Within 1.5 eV of the Fermi level it is lowest (0.32) at +0.90 eV."]}, "run_times": {"this_property": ["Our DFT code, r²SCAN single point with density of states (4 atoms, 9×9×9 k-mesh, 17×17×17 k-mesh for the density of states): 29 s on 4 vCPUs (Intel Xeon)."]}}